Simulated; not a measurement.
{"formula": "C28H24N2O2S", "space_group": "C2", "property": "relaxed structure and formation energy", "method": {"name": "r²SCAN+rVV10", "program": "dft", "known_error": "On molecular and organic crystals with hydrogen in our tests, none with a Hubbard U, it put 14 formation energies 0.1 eV per atom below their measured enthalpies, and made volumes 5% too small, on average. Its competing phases and elements may have used any of our builds. Put on one zero, their energies agreed within 0.13 meV per atom in nine of ten, but about one magnetic run in fifty ended in another state."}, "notes": ["The hull is built from a list of measured and predicted phases of these elements, in the same method. Most of those were relaxed by a learned potential and then loosely by DFT, which in a few left the potential's cell as it was.", "The formation energy leaves out zero-point energy, which matters with so much hydrogen.", "The cohesive energy is relative to free atoms, and not to free molecules.", "An organic compound can lie far above the hull and still keep, since its bonds change only over high barriers.", "The groups are judged by their atoms' distances, and leave out bonds to metals.", "A label such as C1 counts that element's sites, in the structure's order.", "The formation energy is relative to graphite, H₂ molecules, O₂ molecules, N₂ molecules and orthorhombic S₈.", "Our list of phases has no other structure of this formula, so none was compared.", "In a crystal of molecules, the gap in r²SCAN+rVV10 was typically 35 to 45% narrower than by G₀W₀ in our tests."], "values": {"formation_energy_eV_per_atom": -0.061, "energy_above_hull_meV_per_atom": 192, "cohesive_energy_eV_per_atom": 5.15, "band_gap_eV": 3.75, "gap_is_direct": false, "least_direct_gap_eV": 3.77, "density_g_per_cm3": 1.4, "volume_Å3_per_atom": 9.45, "magnetic_order": "none", "covalent_groups_of_non_metals_per_formula_unit": {"C28H24N2O2S": 1}, "dimensions_of_bonding": 0, "is_polar": true, "nearest_neighbours_Å": {"C–H": 1.08, "C–O": 1.22, "C–N": 1.37, "C–C": 1.39, "C–S": 1.79}, "neighbours": {"C1": "1 O at 1.22 Å, 1 N at 1.37 Å and 1 C at 1.52 Å", "C2": "2 H at 1.09 Å (107° apart), 1 C at 1.52 Å and 1 S at 1.79 Å (C–C–S 115°)", "C3 and C5": "2 C at 1.39 Å and 1 N at 1.43 to 1.44 Å", "C4, C6, C7, C8, C9, C10, C11, C12, C13 and C14": "1 H at 1.08 to 1.09 Å and 2 C at 1.39 Å (C–C–C 119 to 121°)", "H1, H2, H3, H4, H5, H6, H7, H8, H9, H10, H11 and H12": "1 C at 1.08 to 1.09 Å", "O": "1 C at 1.22 Å", "N": "3 C (1 at 1.37, 1 at 1.43 and 1 at 1.44 Å)", "S": "2 C at 1.79 Å (100° apart)"}, "lowest_mixture_of_other_formulas": [{"formula": "C", "share_of_atoms": 0.439}, {"formula": "CH4", "space_group": "I-43m", "share_of_atoms": 0.263, "formation_energy_eV_per_atom": -0.258, "structure_is_from": "the Materials Project"}, {"formula": "(NH4)2S", "space_group": "Fm-3m", "share_of_atoms": 0.193, "formation_energy_eV_per_atom": -0.377, "structure_is_from": "OQMD"}, {"formula": "H2O", "space_group": "R-3", "share_of_atoms": 0.105, "formation_energy_eV_per_atom": -1.067, "structure_is_from": "the Materials Project"}], "energy_above_that_mixture_meV_per_atom": 192}, "structure": {"cell": {"a": 17.782, "b": 5.278, "c": 13.666, "beta": 122.9}, "sites": [["C", "4c", 0.0387, 0, 0.1729], ["C", "4c", 0.036, 0.1417, 0.9327], ["C", "4c", 0.068, 0.7253, 0.3351], ["C", "4c", 0.0719, 0.7489, 0.4394], ["C", "4c", 0.0776, 0.927, 0.7858], ["C", "4c", 0.1011, 0.1335, 0.7444], ["C", "4c", 0.1135, 0.5296, 0.3205], ["C", "4c", 0.1206, 0.575, 0.5285], ["C", "4c", 0.1413, 0.7464, 0.8561], ["C", "4c", 0.1623, 0.357, 0.4103], ["C", "4c", 0.1659, 0.3782, 0.5142], ["C", "4c", 0.1893, 0.1577, 0.775], ["C", "4c", 0.2288, 0.7694, 0.8846], ["C", "4c", 0.2529, 0.9754, 0.844], ["H", "4c", 0.037, 0.9031, 0.4504], ["H", "4c", 0.0508, 0.2743, 0.6903], ["H", "4c", 0.076, 0.2508, 0.9095], ["H", "4c", 0.0812, 0.004, 0.9986], ["H", "4c", 0.1102, 0.5113, 0.2394], ["H", "4c", 0.1221, 0.589, 0.8888], ["H", "4c", 0.1233, 0.5971, 0.6093], ["H", "4c", 0.1966, 0.203, 0.3978], ["H", "4c", 0.1789, 0.4941, 0.1341], ["H", "4c", 0.2043, 0.2418, 0.5831], ["H", "4c", 0.2096, 0.3198, 0.7461], ["H", "4c", 0.2228, 0.1252, 0.0618], ["O", "4c", 0.1138, 0.9753, 0.1921], ["N", "4c", 0.0123, 0.8958, 0.2418], ["S", "2a", 0, 0.3595, 0]], "relaxed_in": "r²SCAN+rVV10", "before_relaxation": {"source": "a measured one from the Crystallography Open Database", "space_group": "C2", "cell": {"a": 17.766, "b": 5.557, "c": 13.792, "beta": 120.63}, "sites": [["C", "4c", 0.0331, 0, 0.1677], ["C", "4c", 0.0376, 0.1334, 0.9333], ["C", "4c", 0.0622, 0.7379, 0.3265], ["C", "4c", 0.0738, 0.7738, 0.4317], ["C", "4c", 0.0817, 0.9282, 0.7852], ["C", "4c", 0.1033, 0.1213, 0.7449], ["C", "4c", 0.1034, 0.5464, 0.3092], ["C", "4c", 0.1253, 0.6169, 0.5181], ["C", "4c", 0.1424, 0.7574, 0.8462], ["C", "4c", 0.1549, 0.3939, 0.3966], ["C", "4c", 0.1656, 0.4299, 0.5009], ["C", "4c", 0.1883, 0.1481, 0.7676], ["C", "4c", 0.2261, 0.7816, 0.8671], ["C", "4c", 0.2495, 0.9786, 0.8283], ["H", "4c", 0.047, 0.9034, 0.4447], ["H", "4c", 0.0612, 0.2359, 0.7019], ["H", "4c", 0.0722, 0.2239, 0.9097], ["H", "4c", 0.0759, 0.0161, 0.9886], ["H", "4c", 0.0962, 0.5205, 0.2383], ["H", "4c", 0.1272, 0.6246, 0.8736], ["H", "4c", 0.1323, 0.6403, 0.589], ["H", "4c", 0.1828, 0.2653, 0.3847], ["H", "4c", 0.1935, 0.4951, 0.1568], ["H", "4c", 0.2005, 0.3259, 0.5599], ["H", "4c", 0.2035, 0.2828, 0.7414], ["H", "4c", 0.2325, 0.1637, 0.0919], ["O", "4c", 0.1073, 0.977, 0.1855], ["N", "4c", 0.0065, 0.898, 0.236], ["S", "2a", 0, 0.3349, 0]]}}, "measured": ["Measured at 298 K: a = 17.766 Å, b = 5.557 Å, c = 13.792 Å and β = 120.63° (Singh and Singh, Dalton Trans., 2017; COD 7043524). The relaxed volume is 8.1% smaller. In the measured cell, the relaxed fractional coordinates put every atom but H within 0.30 Å of its measured place, and every H within 0.51 Å. A measured place of H is often rough, above all where it was found with X-rays, which hardly see H and put it too near the atom that it is bonded to. One C atom's 2 nearest C in the measured crystal lie at a mean of 1.36 Å, and in the relaxed one the same atoms lie at a mean of 1.39 Å. Either the calculation or the measurement may be at fault, since published coordinates are often much less sure than the cell."], "notes_on_the_results": {"notes": ["DFT reaches this structure both by itself and after a learned potential has taken the relaxation's first steps. No distortion of lower symmetry was looked for, except any that an order of spins or orbitals brings, so the crystal may be unstable against one.", "Its volume ends 8% smaller than in the measured structure from which it began. The calculation leaves out thermal and zero-point expansion.", "The strongest bonds, judged by their lengths, form separate C₂₈H₂₄O₂N₂S groups, and the shortest contact between those is H–H at 2.05 Å. Between atoms other than H it is C–C at 3.28 Å.", "No moments survive from a start with parallel spins.", "The band gap is indirect, from the zone-boundary point k = (0.5, 0.5, 0) to the zone-boundary point k = (1, 0, −0.5). The least direct gap lies at a point near k = (0.83, 0.45, 0.03). Here k is in the reciprocal axes of the conventional cell."]}, "run_times": {"relaxation_and_ground_state": ["The learned potential PET-MAD, first guess at the structure, which DFT may not use (57 atoms): 54 s on 4 vCPUs (AMD EPYC).", "r²SCAN+rVV10 single point, 2 runs (57 atoms, 24 k-points, spin-polarised): 19 to 23 s each on 16 vCPUs (AMD EPYC).", "r²SCAN+rVV10 relaxation, 4 runs (57 atoms): from 13 s (24 k-points, 2 steps) to 65 s (24 k-points, 17 steps) on 16 vCPUs (AMD EPYC), summing to 2.3 min.", "r²SCAN+rVV10 single point with band energies, 3 runs (57 atoms, 24 k-points): from 14 s (bands at 15 k-points) to 38 s (bands at 62 k-points) on 16 vCPUs (AMD EPYC), summing to 84 s.", "Together these used 74 vCPU-minutes."]}}